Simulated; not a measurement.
{"formula": "La5GaTe8", "space_group": "I-4", "property": "relaxed structure and formation energy", "method": {"name": "r²SCAN+rVV10", "program": "dft"}, "notes": ["A learned potential took the relaxation's first steps, and DFT finished it. No distortion of lower symmetry was looked for, except any that an order of spins or orbitals brings, so the crystal may be unstable against one.", "The values with spin–orbit coupling rest on a further run, with no atom moved. All the others leave it out.", "The hull is built from a list of measured and predicted phases of these elements, in the same method. Most of those were relaxed by a learned potential and then loosely by DFT, which in a few left the potential's cell as it was.", "A label such as La1 counts that element's sites, in the structure's order.", "The formation energy is relative to double hcp La, α-Ga and trigonal Te.", "Our list of phases has no other structure of this formula, so none was compared.", "Without spin–orbit coupling, a narrow gap in r²SCAN+rVV10 of a compound of Sb, Te, Hg or Tl can be too wide as well as too narrow."], "values": {"formation_energy_eV_per_atom": -1.682, "energy_above_hull_meV_per_atom": 31, "cohesive_energy_eV_per_atom": 4.84, "band_gap_eV": 1.16, "gap_is_direct": false, "least_direct_gap_eV": 1.49, "density_g_per_cm3": 6.57, "volume_Å3_per_atom": 32.22, "magnetic_order": "none", "formation_energy_with_spin_orbit_eV_per_atom": -1.675, "band_gap_with_spin_orbit_eV": 1.13, "least_direct_gap_with_spin_orbit_eV": 1.25, "dimensions_of_bonding": 3, "is_polar": false, "nearest_neighbours_Å": {"La–Te": 3.24, "Ga–Te": 3.25}, "neighbours": {"La1": "8 Te (4 at 3.25 and 4 at 3.41 Å)", "La2": "8 Te at 3.24 to 3.46 Å", "Ga": "8 Te (4 at 3.25 and 4 at 3.50 Å)", "Te1": "5 La at 3.24 to 3.46 Å and 1 Ga at 3.25 Å", "Te2": "5 La at 3.24 to 3.46 Å and 1 Ga at 3.50 Å"}, "lowest_mixture_of_other_formulas": [{"formula": "La2Te3", "space_group": "Pnma", "share_of_atoms": 0.893, "formation_energy_eV_per_atom": -1.885, "structure_is_by_analogy": true}, {"formula": "GaTe", "space_group": "C2/m", "share_of_atoms": 0.071, "formation_energy_eV_per_atom": -0.416, "structure_is_from": "the Materials Project"}, {"formula": "Ga", "share_of_atoms": 0.036}], "energy_above_that_mixture_meV_per_atom": 31}, "structure": {"cell": {"a": 9.654, "c": 9.678}, "sites": [["La", "2a", 0, 0, 0], ["La", "8g", 0.128, 0.2475, 0.6217], ["Ga", "2c", 0, 0.5, 0.25], ["Te", "8g", 0.0749, 0.1751, 0.2967], ["Te", "8g", 0.0757, 0.3232, 0.9432]], "relaxed_in": "r²SCAN+rVV10", "before_relaxation": {"source": "a guess, made by putting other elements into another crystal's structure, and relaxing or resizing it with learned potentials", "space_group": "I-4", "cell": {"a": 9.736, "c": 9.76}, "sites": [["La", "2a", 0, 0, 0], ["La", "8g", 0.1296, 0.2479, 0.6198], ["Ga", "2c", 0, 0.5, 0.25], ["Te", "8g", 0.0742, 0.1756, 0.2985], ["Te", "8g", 0.0742, 0.3204, 0.9397]]}}, "notes_on_the_results": {"notes": ["Through its 8 Te, La1 shares faces with 8 La, edges with 4 Ga, and corners with 8 La. Through its 8 Te, La2 shares faces with 6 La and 2 Ga, edges with 4 La, and corners with 6 La and 2 Ga. Through its 8 Te, Ga shares faces with 8 La, edges with 4 La, and corners with 8 La.", "The relaxed crystal is itself among the listed phases, one built by analogy with a form of TlLa₅Te₈.", "No moments survive from a start with parallel spins.", "The band gap is indirect, from the zone-boundary point k = (0.5, 0.5, 0.5) to Γ. The least direct gap lies at Γ. Here k is in the reciprocal axes of the conventional cell."], "on_the_method": {"known_error": "On compounds with a large volume per atom in our tests, it missed measured formation enthalpies by 0.06 eV per atom and volumes by 1.7% on average. Its competing phases and elements may have used any of our builds. Put on one zero, their energies agreed within 0.13 meV per atom in nine of ten, but about one magnetic run in fifty ended in another state."}}, "run_times": {"relaxation_and_ground_state": ["The learned potential PET-MAD, first guess at the structure, which DFT may not use (14 atoms): 9 s on 4 vCPUs (AMD EPYC).", "r²SCAN+rVV10 single point, 2 runs (14 atoms): 11 s (16 k-points) and 23 s (3×3×3 k-mesh, spin-polarised) on 4 vCPUs (AMD EPYC).", "r²SCAN+rVV10 relaxation, 2 runs (14 atoms): 12 s (96 k-points, 2 steps) and 17 s (3×3×3 k-mesh, 6 steps) on 16 vCPUs (AMD EPYC).", "r²SCAN+rVV10 single point with band energies, 2 runs (14 atoms, 3×3×3 k-mesh): 13 s (bands at 21 k-points) and 23 s (bands at 35 k-points) on 16 vCPUs (AMD EPYC).", "r²SCAN+rVV10+SOC single point with band energies (14 atoms, 16 k-points, bands at 10 k-points): 25 s on 16 vCPUs (AMD EPYC).", "Together these used 27 vCPU-minutes."]}}